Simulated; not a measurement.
{"material": "TiN(001) on W-ended W₂B(001) (CuAl₂ structure)", "family": "metal films on borides", "design": {"metal": "TiN(001)", "substrate": "W2B(001):W"}, "interface": "TiN(001) on W-ended W₂B(001) (CuAl₂ structure)", "metal_structure": "rock salt", "model": "A clean film on a clean face, at 0 K. It is strained to a common cell with at least six of its atoms to a layer, and never to a smaller one or a multiple of that, even where the two lattices match, so it usually meets the face at many different sites. The work of adhesion is the work to part them, or twice the metal's surface energy if that is less. The contact angle follows from it by the Young–Dupré equation.", "method": "r²SCAN+rVV10 with PAW at 450 eV, in the DFT code. The learned potential PET-MAD searched for the face's reconstruction and the film's placing, and DFT relaxed the lowest that it found, with the ceramic's lower half held and the film's outer layers rigid. There is no dipole correction. The metal's surface energy is for the film's own strain, by r²SCAN+rVV10, with its own PAW datasets and a smooth cutoff centred on 510 eV. The crystal was strained in the plane as the film is, and its planes' spacing was relaxed. A slab of eight such planes, with one cell in the plane and so no room to reconstruct, was relaxed, and counted from that crystal. With no strain that method gives 1.77 J/m², against 1.78 at 450 eV in the DFT code. Each material's crystal, the ceramic's surface energy and an insulator's band edges were calculated once beforehand, and aren't among this design's timed runs. The crystals and edges are from the DFT code, and a surface energy whose method isn't given above is from the DFT code.", "check_against_measurements": {"summary": "The work of adhesion was compared with published wetting, mostly read at second hand (Samsonov 1973, Passerone 2006 and 2007, and others). Nearly all is of liquid drops, whose works were divided by 0.78, the median ratio of the liquids' measured tensions to the calculated surface energies. On 18 pairs, changes were 1.21 J/m² off, against 1.36 for predicting none. All 18 were calculated to wet fully, though 13 were measured at over 90°, perhaps on oxidised faces. Each value is then twice the metal's surface energy, whatever the substrate. With one disputed pair, Cu on TiB₂, the method is no better than predicting no change. The height is unchecked. Those pairs are all on TiB₂, ZrB₂ and HfB₂, so the other borides are unchecked, as are films of Sb, Bi and compounds.", "properties": {"work of adhesion": {"bar": "missed, with an error in a change of 1.21 J/m² where at most 0.45 was allowed, and 55% of signs right where 80% were needed", "least_change_taken_as_resolved": "1.3 J/m²"}}}, "warnings": ["This face's ending names its highest atoms, or an ionic crystal's highest cation, which needn't make up its whole outer plane.", "The film is perfectly ordered, and none of its elements is let gather at a face. Its contact angle is only formal."], "caution": "Some of these results are doubtful; see the notes after them.", "work_of_adhesion_J_per_m2": 3.18, "work_to_part_J_per_m2": 3.18, "work_to_part_before_sides_relax_J_per_m2": 4.17, "work_to_part_by_PET_MAD_J_per_m2": 2.47, "given_back_as_sides_relax_J_per_m2": {"film": 0.57, "ceramic": 0.42}, "contact_angle_degrees": 50, "metal_surface_energy_J_per_m2": 1.94, "ceramic_surface_energy_mean_of_both_faces_J_per_m2": 3.58, "first_layer_above_highest_ceramic_atom_angstrom": 2.05, "first_layer_to_nearest_ceramic_atom": {"N–W": {"least_angstrom": 2.08, "mean_angstrom": 2.32, "film_atoms": 13, "film_atoms_near_the_least": 11, "near_means_within_angstrom": 0.35}, "N–B": {"least_angstrom": 3.36, "mean_angstrom": 3.7, "film_atoms": 13, "film_atoms_near_the_least": 6, "near_means_within_angstrom": 0.35}, "Ti–W": {"least_angstrom": 2.6, "mean_angstrom": 2.67, "film_atoms": 13, "film_atoms_near_the_least": 13, "near_means_within_angstrom": 0.35}, "Ti–B": {"least_angstrom": 3.24, "mean_angstrom": 3.67, "film_atoms": 13, "film_atoms_near_the_least": 5, "near_means_within_angstrom": 0.35}}, "in_the_top_angstrom_of_a_cell_of_the_bare_face": "4 W and 1 B", "area_angstrom2": 123.2, "film_principal_strains": [0.0306, 0.0306], "angle_as_laid_between_film_shortest_in_plane_bond_and_face_shortest_repeat_degrees": 11.3, "k_mesh": [3, 3, 1], "crystals": ["W₂B is indexed in I4/mcm, with a = 5.551 Å, c = 4.748 Å, as DFT relaxed it. It started from the Crystallography Open Database's entry 1511333, which PET-MAD relaxed first."], "structure_relaxed_by_PET_MAD": {"cell_angstrom": [[11.102, 0.0, 0.0], [0.0, 11.102, 0.0], [0.0, 0.0, 27.418]], "elements": ["W", "W", "W", "W", "W", "W", "W", "W", "W", "W", "W", "W", "W", "W", "W", "W", "B", "B", "B", "B", "B", "B", "B", "B", "W", "W", "W", "W", "W", "W", "W", "W", "W", "W", "W", "W", "W", "W", "W", "W", "B", "B", "B", "B", "B", "B", "B", "B", "W", "W", "W", "W", "W", "W", "W", "W", "W", "W", "W", "W", "W", "W", "W", "W", "B", "B", "B", "B", "B", "B", "B", "B", "W", "W", "W", "W", "W", "W", "W", "W", "W", "W", "W", "W", "W", "W", "W", "W", "B", "B", "B", "B", "B", "B", "B", "B", "Ti", "Ti", "Ti", "Ti", "Ti", "Ti", "Ti", "Ti", "Ti", "Ti", "Ti", "Ti", "Ti", "N", "N", "N", "N", "N", "N", "N", "N", "N", "N", "N", "N", "N", "Ti", "Ti", "Ti", "Ti", "Ti", "Ti", "Ti", "Ti", "Ti", "Ti", "Ti", "Ti", "Ti", "N", "N", "N", "N", "N", "N", "N", "N", "N", "N", "N", "N", "N", "Ti", "Ti", "Ti", "Ti", "Ti", "Ti", "Ti", "Ti", "Ti", "Ti", "Ti", "Ti", "Ti", "N", "N", "N", "N", "N", "N", "N", "N", "N", "N", "N", "N", "N", "Ti", "Ti", "Ti", "Ti", "Ti", "Ti", "Ti", "Ti", "Ti", "Ti", "Ti", "Ti", "Ti", "N", "N", "N", "N", "N", "N", "N", "N", "N", "N", "N", "N", "N"], "positions_angstrom": [[4.712, 9.452, 13.499], [4.497, 3.685, 13.421], [10.243, 9.378, 13.402], [10.088, 3.688, 13.077], [0.936, 7.571, 13.237], [0.814, 1.832, 13.235], [6.652, 7.456, 13.51], [6.343, 1.52, 13.543], [1.846, 10.376, 13.354], [1.556, 4.68, 13.513], [7.512, 10.171, 13.154], [7.384, 4.451, 13.447], [3.572, 6.615, 13.5], [3.733, 1.036, 13.099], [9.477, 6.334, 13.51], [9.376, 0.93, 13.39], [2.846, 8.444, 12.288], [2.658, 2.879, 12.243], [8.421, 8.252, 12.273], [8.225, 2.667, 12.24], [0.002, 11.097, 12.041], [0.014, 5.588, 12.032], [5.572, 11.059, 12.0], [5.536, 5.578, 12.512], [1.876, 6.512, 10.99], [1.846, 0.96, 10.925], [7.361, 6.468, 11.076], [7.398, 0.937, 10.973], [3.715, 10.145, 10.98], [3.724, 4.645, 11.076], [9.259, 10.133, 10.954], [9.222, 4.628, 10.934], [4.62, 7.363, 11.091], [4.622, 1.872, 10.924], [10.148, 7.406, 11.001], [10.134, 1.834, 10.921], [0.975, 9.257, 10.976], [0.945, 3.727, 10.943], [6.494, 9.189, 10.957], [6.458, 3.736, 11.057], [0.005, -0.009, 9.817], [-0.0, 5.573, 9.854], [5.56, -0.016, 9.86], [5.547, 5.553, 9.805], [2.8, 8.314, 9.784], [2.787, 2.806, 9.779], [8.32, 8.296, 9.772], [8.297, 2.787, 9.771], [4.608, 9.269, 8.586], [4.608, 3.718, 8.586], [10.159, 9.269, 8.586], [10.159, 3.718, 8.586], [0.943, 7.384, 8.586], [0.943, 1.833, 8.586], [6.494, 7.384, 8.586], [6.494, 1.833, 8.586], [1.833, 10.159, 8.586], [1.833, 4.608, 8.586], [7.384, 10.159, 8.586], [7.384, 4.608, 8.586], [3.718, 6.494, 8.586], [3.718, 0.943, 8.586], [9.269, 6.494, 8.586], [9.269, 0.943, 8.586], [2.775, 8.326, 7.439], [2.775, 2.775, 7.439], [8.326, 8.326, 7.439], [8.326, 2.775, 7.439], [0.0, 0.0, 7.448], [0.0, 5.551, 7.448], [5.551, 0.0, 7.448], [5.551, 5.551, 7.448], [1.818, 6.512, 6.24], [1.818, 0.961, 6.24], [7.369, 6.512, 6.24], [7.369, 0.961, 6.24], [3.733, 10.14, 6.24], [3.733, 4.589, 6.24], [9.284, 10.14, 6.24], [9.284, 4.589, 6.24], [4.59, 7.369, 6.24], [4.59, 1.819, 6.24], [10.14, 7.369, 6.24], [10.14, 1.819, 6.24], [0.961, 9.283, 6.24], [0.961, 3.732, 6.24], [6.512, 9.283, 6.24], [6.512, 3.732, 6.24], [0.0, 11.101, 5.51], [0.0, 5.55, 5.51], [5.551, 11.101, 5.51], [5.551, 5.55, 5.51], [2.776, 8.326, 5.5], [2.776, 2.775, 5.5], [8.326, 8.326, 5.5], [8.326, 2.775, 5.5], [19.485, 12.984, 15.621], [13.008, 13.561, 15.554], [10.203, 15.351, 15.604], [17.022, 14.482, 15.748], [14.572, 16.046, 15.74], [11.943, 17.673, 15.659], [9.168, 19.378, 15.603], [18.637, 16.949, 15.75], [16.169, 18.534, 15.75], [13.667, 20.11, 15.554], [11.16, 10.958, 15.498], [17.766, 21.101, 15.598], [15.363, 11.698, 15.626], [17.477, 12.3, 15.602], [10.569, 12.98, 15.236], [19.1, 14.93, 15.632], [14.994, 13.981, 15.598], [12.418, 15.614, 15.598], [9.713, 17.366, 15.605], [18.209, 18.998, 15.64], [16.602, 16.502, 15.871], [14.138, 18.083, 15.651], [11.429, 19.774, 15.374], [8.916, 10.317, 14.883], [15.734, 20.682, 15.605], [13.203, 11.172, 15.54], [8.919, 10.506, 17.795], [13.162, 11.314, 17.631], [10.62, 13.034, 17.665], [17.489, 12.195, 17.691], [14.888, 13.877, 17.733], [12.327, 15.578, 17.703], [9.778, 17.338, 17.72], [19.198, 14.787, 17.76], [16.595, 16.474, 17.831], [14.015, 18.182, 17.749], [11.443, 19.884, 17.63], [18.322, 19.085, 17.753], [15.748, 20.752, 17.721], [19.608, 12.634, 17.661], [12.759, 13.45, 17.653], [10.214, 15.191, 17.684], [17.039, 14.334, 17.774], [14.46, 16.029, 17.775], [11.903, 17.747, 17.708], [9.335, 19.48, 17.669], [18.746, 16.925, 17.778], [16.167, 18.621, 17.779], [13.598, 20.284, 17.677], [11.036, 10.908, 17.621], [17.899, 21.188, 17.685], [15.322, 11.762, 17.691], [19.593, 12.627, 19.806], [12.761, 13.481, 19.806], [10.199, 15.189, 19.806], [17.031, 14.335, 19.806], [14.469, 16.043, 19.806], [11.907, 17.751, 19.806], [9.345, 19.459, 19.806], [18.739, 16.897, 19.806], [16.177, 18.605, 19.806], [13.615, 20.313, 19.806], [11.053, 10.919, 19.806], [17.885, 21.167, 19.806], [15.323, 11.773, 19.806], [17.458, 12.2, 19.806], [10.626, 13.054, 19.806], [19.166, 14.762, 19.806], [14.896, 13.908, 19.806], [12.334, 15.616, 19.806], [9.772, 17.324, 19.806], [18.312, 19.032, 19.806], [16.604, 16.47, 19.806], [14.042, 18.178, 19.806], [11.48, 19.886, 19.806], [8.918, 10.492, 19.806], [15.75, 20.74, 19.806], [13.188, 11.346, 19.806], [8.918, 10.492, 21.918], [13.188, 11.346, 21.918], [10.626, 13.054, 21.918], [17.458, 12.2, 21.918], [14.896, 13.908, 21.918], [12.334, 15.616, 21.918], [9.772, 17.324, 21.918], [19.166, 14.762, 21.918], [16.604, 16.47, 21.918], [14.042, 18.178, 21.918], [11.48, 19.886, 21.918], [18.312, 19.032, 21.918], [15.75, 20.74, 21.918], [19.593, 12.627, 21.918], [12.761, 13.481, 21.918], [10.199, 15.189, 21.918], [17.031, 14.335, 21.918], [14.469, 16.043, 21.918], [11.907, 17.751, 21.918], [9.345, 19.459, 21.918], [18.739, 16.897, 21.918], [16.177, 18.605, 21.918], [13.615, 20.313, 21.918], [11.053, 10.919, 21.918], [17.885, 21.167, 21.918], [15.323, 11.773, 21.918]]}, "structure_relaxed_by_DFT": {"cell_angstrom": [[11.102, 0.0, 0.0], [0.0, 11.102, 0.0], [0.0, 0.0, 27.418]], "elements": ["W", "W", "W", "W", "W", "W", "W", "W", "W", "W", "W", "W", "W", "W", "W", "W", "B", "B", "B", "B", "B", "B", "B", "B", "W", "W", "W", "W", "W", "W", "W", "W", "W", "W", "W", "W", "W", "W", "W", "W", "B", "B", "B", "B", "B", "B", "B", "B", "W", "W", "W", "W", "W", "W", "W", "W", "W", "W", "W", "W", "W", "W", "W", "W", "B", "B", "B", "B", "B", "B", "B", "B", "W", "W", "W", "W", "W", "W", "W", "W", "W", "W", "W", "W", "W", "W", "W", "W", "B", "B", "B", "B", "B", "B", "B", "B", "Ti", "Ti", "Ti", "Ti", "Ti", "Ti", "Ti", "Ti", "Ti", "Ti", "Ti", "Ti", "Ti", "N", "N", "N", "N", "N", "N", "N", "N", "N", "N", "N", "N", "N", "Ti", "Ti", "Ti", "Ti", "Ti", "Ti", "Ti", "Ti", "Ti", "Ti", "Ti", "Ti", "Ti", "N", "N", "N", "N", "N", "N", "N", "N", "N", "N", "N", "N", "N", "Ti", "Ti", "Ti", "Ti", "Ti", "Ti", "Ti", "Ti", "Ti", "Ti", "Ti", "Ti", "Ti", "N", "N", "N", "N", "N", "N", "N", "N", "N", "N", "N", "N", "N", "Ti", "Ti", "Ti", "Ti", "Ti", "Ti", "Ti", "Ti", "Ti", "Ti", "Ti", "Ti", "Ti", "N", "N", "N", "N", "N", "N", "N", "N", "N", "N", "N", "N", "N"], "positions_angstrom": [[4.741, 9.489, 13.48], [4.501, 3.666, 13.378], [10.266, 9.358, 13.384], [10.094, 3.638, 13.051], [0.955, 7.529, 13.187], [0.851, 1.839, 13.242], [6.637, 7.45, 13.461], [6.354, 1.517, 13.501], [1.827, 10.324, 13.386], [1.531, 4.716, 13.492], [7.528, 10.157, 13.13], [7.423, 4.445, 13.423], [3.639, 6.57, 13.425], [3.628, 1.014, 13.073], [9.515, 6.344, 13.497], [9.362, 0.909, 13.359], [2.89, 8.472, 12.372], [2.638, 2.918, 12.279], [8.449, 8.21, 12.316], [8.193, 2.631, 12.288], [0.016, 11.095, 12.045], [0.006, 5.58, 12.025], [5.563, 11.072, 12.013], [5.558, 5.562, 12.442], [1.88, 6.53, 10.974], [1.842, 0.992, 10.92], [7.369, 6.469, 11.049], [7.398, 0.928, 10.966], [3.711, 10.145, 10.975], [3.716, 4.629, 11.036], [9.276, 10.1, 10.95], [9.224, 4.615, 10.917], [4.619, 7.377, 11.056], [4.614, 1.87, 10.918], [10.157, 7.406, 10.992], [10.095, 1.824, 10.914], [1.01, 9.263, 10.961], [0.934, 3.727, 10.947], [6.512, 9.201, 10.945], [6.466, 3.724, 11.036], [0.006, -0.009, 9.848], [0.005, 5.572, 9.846], [5.555, -0.018, 9.847], [5.549, 5.554, 9.817], [2.807, 8.32, 9.769], [2.78, 2.811, 9.772], [8.326, 8.29, 9.771], [8.288, 2.778, 9.771], [4.608, 9.269, 8.586], [4.608, 3.718, 8.586], [10.159, 9.269, 8.586], [10.159, 3.718, 8.586], [0.943, 7.384, 8.586], [0.943, 1.833, 8.586], [6.494, 7.384, 8.586], [6.494, 1.833, 8.586], [1.833, 10.159, 8.586], [1.833, 4.608, 8.586], [7.384, 10.159, 8.586], [7.384, 4.608, 8.586], [3.718, 6.494, 8.586], [3.718, 0.943, 8.586], [9.269, 6.494, 8.586], [9.269, 0.943, 8.586], [2.775, 8.326, 7.439], [2.775, 2.775, 7.439], [8.326, 8.326, 7.439], [8.326, 2.775, 7.439], [0.0, 0.0, 7.448], [0.0, 5.551, 7.448], [5.551, 0.0, 7.448], [5.551, 5.551, 7.448], [1.818, 6.512, 6.24], [1.818, 0.961, 6.24], [7.369, 6.512, 6.24], [7.369, 0.961, 6.24], [3.733, 10.14, 6.24], [3.733, 4.589, 6.24], [9.284, 10.14, 6.24], [9.284, 4.589, 6.24], [4.59, 7.369, 6.24], [4.59, 1.819, 6.24], [10.14, 7.369, 6.24], [10.14, 1.819, 6.24], [0.961, 9.283, 6.24], [0.961, 3.732, 6.24], [6.512, 9.283, 6.24], [6.512, 3.732, 6.24], [0.0, 11.101, 5.51], [0.0, 5.55, 5.51], [5.551, 11.101, 5.51], [5.551, 5.55, 5.51], [2.776, 8.326, 5.5], [2.776, 2.775, 5.5], [8.326, 8.326, 5.5], [8.326, 2.775, 5.5], [19.476, 13.013, 15.559], [12.997, 13.611, 15.525], [10.182, 15.354, 15.585], [17.018, 14.498, 15.704], [14.572, 16.076, 15.694], [11.944, 17.708, 15.628], [9.151, 19.405, 15.567], [18.637, 16.965, 15.721], [16.174, 18.555, 15.712], [13.721, 20.137, 15.552], [11.123, 10.985, 15.479], [17.785, 21.12, 15.588], [15.392, 11.781, 15.594], [17.475, 12.316, 15.562], [10.567, 13.015, 15.257], [19.09, 14.955, 15.587], [14.986, 14.009, 15.564], [12.407, 15.654, 15.564], [9.726, 17.39, 15.576], [18.214, 19.012, 15.598], [16.607, 16.529, 15.809], [14.134, 18.117, 15.594], [11.436, 19.845, 15.368], [8.914, 10.341, 14.874], [15.761, 20.728, 15.574], [13.198, 11.204, 15.495], [8.941, 10.516, 17.724], [13.147, 11.332, 17.546], [10.622, 13.05, 17.572], [17.508, 12.224, 17.634], [14.896, 13.894, 17.694], [12.331, 15.608, 17.651], [9.789, 17.384, 17.66], [19.196, 14.826, 17.71], [16.592, 16.487, 17.762], [14.021, 18.206, 17.705], [11.465, 19.929, 17.53], [18.3, 19.092, 17.709], [15.739, 20.786, 17.664], [19.615, 12.66, 17.621], [12.752, 13.478, 17.621], [10.207, 15.212, 17.649], [17.035, 14.366, 17.721], [14.467, 16.055, 17.723], [11.907, 17.784, 17.672], [9.34, 19.5, 17.634], [18.742, 16.943, 17.731], [16.167, 18.64, 17.731], [13.604, 20.324, 17.642], [11.041, 10.938, 17.592], [17.903, 21.211, 17.654], [15.319, 11.796, 17.654], [19.593, 12.652, 19.762], [12.762, 13.506, 19.762], [10.2, 15.214, 19.762], [17.031, 14.36, 19.762], [14.47, 16.067, 19.762], [11.908, 17.775, 19.762], [9.346, 19.483, 19.762], [18.739, 16.921, 19.762], [16.177, 18.629, 19.762], [13.616, 20.337, 19.762], [11.054, 10.944, 19.762], [17.885, 21.191, 19.762], [15.324, 11.798, 19.762], [17.458, 12.225, 19.762], [10.627, 13.078, 19.762], [19.166, 14.786, 19.762], [14.896, 13.932, 19.762], [12.335, 15.64, 19.762], [9.773, 17.348, 19.762], [18.312, 19.056, 19.762], [16.604, 16.494, 19.762], [14.043, 18.202, 19.762], [11.481, 19.91, 19.762], [8.919, 10.517, 19.762], [15.75, 20.764, 19.762], [13.189, 11.371, 19.762], [8.919, 10.517, 21.874], [13.189, 11.371, 21.874], [10.627, 13.078, 21.874], [17.458, 12.225, 21.874], [14.896, 13.932, 21.874], [12.335, 15.64, 21.874], [9.773, 17.348, 21.874], [19.166, 14.786, 21.874], [16.604, 16.494, 21.874], [14.042, 18.202, 21.874], [11.481, 19.91, 21.874], [18.312, 19.056, 21.874], [15.75, 20.764, 21.874], [19.593, 12.652, 21.874], [12.762, 13.506, 21.874], [10.2, 15.214, 21.874], [17.031, 14.36, 21.874], [14.47, 16.067, 21.874], [11.908, 17.775, 21.874], [9.346, 19.483, 21.874], [18.739, 16.921, 21.874], [16.177, 18.629, 21.874], [13.616, 20.337, 21.874], [11.054, 10.944, 21.874], [17.885, 21.191, 21.874], [15.324, 11.798, 21.874]]}, "notes_on_the_results": {"warnings": ["The first layer has been pulled out of shape. For 1 of its 13 N, the nearest atom of the film's other layers is 2.86 Å away, against 2.11 Å as it was laid. Parting the film just behind that layer wasn't calculated.", "The ceramic's top, from which the height is taken, is at its highest W, and 0.23 Å above the bare face's. Of the atoms in its outer 1 Å, 10 of 16 W have risen by 0.11 to 0.23 Å, 4 of 8 B have risen by 0.26 to 0.35 Å, 3 of 16 W have sunk by 0.14 to 0.22 Å and 3 of 8 B have sunk by 0.39 to 0.42 Å. The rest have kept their heights within 0.1 Å.", "To fit the cell, the film's area is enlarged by over 5%. The metal's surface energy is that strained film's. The comparison with measurements used unstrained ones, so it doesn't test this one.", "The work to part, the contact angle and any cap on the work of adhesion are the strained film's too. A thick film or a drop would shed the strain, and its values would need a less strained cell."]}, "run_times": ["search of a film's placings with PET-MAD (200 atoms): 326 s on 16 vCPUs (AMD EPYC).", "r²SCAN+rVV10 relaxation of a slab, 5 runs (96 to 200 atoms): 62 to 1,925 s each on 16 vCPUs (AMD EPYC, Intel Xeon).", "r²SCAN+rVV10 relaxation of a metal's crystal and slab, 2 runs (16 atoms): 65 to 81 s each on 16 vCPUs (Intel Xeon)."]}